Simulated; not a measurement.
{"formula": "CsZnO", "space_group": "Immm", "property": "spin–orbit splittings at the band edges", "method": {"name": "r²SCAN with spin–orbit coupling", "program": "dft", "known_error": "In our tests on 11 semiconductors with no atom heavier than tellurium, r²SCAN's split-off energies were typically 5% under the measured ones (in Carrier and Wei, arXiv:cond-mat/0403409), while its gaps are usually too narrow, and its spin splittings have had only one test against measurement (Sakano et al., arXiv:1205.3005)."}, "notes": ["The bands, and so the gap, were made self-consistent with spin–orbit coupling, with no atom moved.", "The crystal has an inversion, which with time reversal keeps every level twofold, so no band's spins are split.", "Coordinates of k are in the reciprocal axes of the conventional cell.", "The remaining notes are on the crystal's structure and ground state.", "The gap of an oxide of Zn, Cd, In or tetravalent Sn in r²SCAN+rVV10 is often half the real one."], "structure": {"cell": {"a": 4.98, "b": 5.81, "c": 11.146}, "sites": [["Cs", "4i", 0, 0, 0.2992], ["Zn", "4e", 0.236, 0, 0], ["O", "4j", 0.5, 0, 0.128]], "relaxed_in": "r²SCAN+rVV10", "starting_structure": "a guess, made by putting other elements into another crystal's structure, and relaxing or resizing it with learned potentials"}, "values": {"r²SCAN_gap_without_the_coupling_eV": 1.29, "r²SCAN_gap_with_the_coupling_eV": 1.29, "valence_top_at": "zone-boundary point k = (0.5, 0.5, 0.5)", "conduction_bottom_at": "zone-boundary point k = (0.5, 0.5, 0)", "valence_spin_splitting_meV": 0, "valence_spin_splitting_coefficient_α_eV_Å": 0, "conduction_spin_splitting_meV": 0, "conduction_spin_splitting_coefficient_α_eV_Å": 0}, "ground_state": {"method": "r²SCAN+rVV10", "program": "dft", "energy_above_hull_meV_per_atom": 33, "magnetic_order": "none"}, "notes_on_the_results": {"notes": ["Without the coupling, neither edge is a threefold level that lies clear of the other bands, so no split-off energy is given."]}, "run_times": {"this_property": ["r²SCAN single point, 2 runs (6 atoms): 5 s (72 k-points) and 8 s (240 k-points) on 4 vCPUs (AMD EPYC).", "r²SCAN single point with band energies, 3 runs (6 atoms, 72 k-points): from 5 s (bands at 19 k-points) to 8 s (bands at 82 k-points) on 4 vCPUs (AMD EPYC), summing to 18 s.", "r²SCAN+SOC single point with band energies (6 atoms, 72 k-points, with a search for the band edges over many further k-points): 8 s on 16 vCPUs (AMD EPYC).", "Together these used 4.2 vCPU-minutes."]}}